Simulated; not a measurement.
{"material": "amorphous Ti₀.₆Ga₀.₄O₁.₃₁N₀.₃₃ on 4H-SiC", "family": "amorphous insulators on GaN and silicon carbide", "design": {"channel": "4H-SiC", "host": "Ti", "guest": "Ga", "share": 0.4, "nitrogen": 0.2}, "what": "band alignment of amorphous Ti₀.₆Ga₀.₄O₁.₃₁N₀.₃₃ on 4H-SiC(0001)", "method": "The line-up is the mean of 10 stacks in r²SCAN, and the insulator's edges are the median of 6 vibrating cells in dielectric-dependent PBE0. All were quenched with the learned potential PET-MAD. The channel's edges are HSE06's, with spin–orbit coupling. The code is our DFT code, but for the channel's lattice and spin–orbit shift and the permittivity, which are VASP's. The interfaces are abrupt, with no interlayer. A stack has a gap if r²SCAN gives it over 0.3 eV at its one k-point. The others are averaged in, and the barriers are unsound if they are the majority. The optical permittivity is from r²SCAN in VASP.", "check_against_measurements": {"summary": "Barriers for holes were compared with 18 photoemission values from three groups, mostly of simple oxides on GaN. A change of insulator within one group's values was 0.63 eV off, against 1.03 eV for predicting no change, but among the metal oxides alone it was hardly better than predicting no change. Barriers for electrons failed the same check (1.6 eV off, no better than no change), and oxynitrides, the interface's own dipole and the other properties are unchecked.", "properties": {"barrier for holes": {"bar": "missed, with an error in a change of 0.63 eV, where 0.5 was allowed and predicting no change gives 1.03", "least_change_taken_as_resolved": "0.65 eV"}}, "failed": {"barrier for electrons": "an error in a change of 1.63 eV, against a bar of 0.50 and 1.60 for predicting no change"}}, "known_limit": "Against 12 measured cases on GaN and SiC, ten of this method's conduction edges were within about 0.8 eV, as often high as low. MgO's was about 3 eV too low, and that of an oxide of Al and Ti 1.5 eV too high. So a change in the barrier for electrons between insulators was no better than predicting none.", "caveats": ["By our own rule, a cell is partly crystallised if its cations' strongest Bragg peak is over half a perfect crystal's. Glassy ones have 0.15 to 0.4 of it, and some lie between.", "The hybrid's gaps of these glasses can miss those of real films by about 2 eV either way. Silica's is 9.9 eV against a measured 8.9 (Afanas'ev and Stesmans, 2000), and MgO's barriers on GaN are 2.3 eV for holes and 0.1 for electrons, against a measured 1.2 and 2.8 (Supardan and colleagues, 2019)."], "percent_of_stacks_with_a_gap": 100.0, "channel_gap_ev": 3.137, "values": {"electron_barrier_ev": -0.319, "hole_barrier_ev": 1.227, "insulator_gap_ev": 4.046, "density_g_cm3": 4.104, "optical_permittivity": 4.85}, "standard_errors_of_sampling": {"electron_barrier_ev": 0.107, "hole_barrier_ev": 0.097, "insulator_gap_ev": 0.082, "density_g_cm3": 0.054, "optical_permittivity": 0.098}, "partly_crystallised_but_counted_with_the_rest": {"stacks": "0 of 10", "cells_of_the_glass": "0 of 6"}, "definitions": "The barrier for holes is the channel's valence edge less the insulator's, and that for electrons is the insulator's conduction edge less the channel's. By our own rule, the glass's valence edge passes over one filled level for every 20 anions, which in oxides usually puts it 0.2 to 0.7 eV under the highest, and with nitrogen can put it further. Its conduction edge passes over up to as many empty levels that are spread over fewer than ten atoms.", "run_times": ["r²SCAN and HSE06 on the channel's crystal in our DFT code (8 atoms): 8 s on 16 vCPUs (Intel Xeon).", "melt, quench and vibrations of the glass with PET-MAD, 6 runs (113 atoms): 3,117 to 3,287 s each on 4 vCPUs (AMD EPYC).", "r²SCAN relaxation of the glass in our DFT code, 6 runs (113 atoms): 217 to 838 s each on 16 vCPUs (AMD EPYC, Intel Xeon).", "levels of the glass in our DFT code, once with HSE06 and twice with dielectric-dependent PBE0, 6 runs (113 atoms): 338 to 875 s each on 16 vCPUs (AMD EPYC, Intel Xeon).", "melt and quench of the insulator on the channel with PET-MAD, 10 runs (284 atoms): 947 to 1,923 s each on 16 vCPUs (AMD EPYC).", "r²SCAN relaxation of the stack in our DFT code, 10 runs (380 atoms): 244 to 618 s each on 16 vCPUs (Intel Xeon)."]}